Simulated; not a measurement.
{"formula": "InNbF6", "space_group": "R-3m", "property": "refractive index and optical absorption", "method": {"name": "r²SCAN by independent particles, moved to HSE06's gap, without excitons, local fields, phonons or spin–orbit coupling", "program": "dft", "known_error": "In our tests on 54 crystals with direct gaps over 1.2 eV, it missed the refractive index measured below the gap by 3% on average, while Abbe numbers were about a quarter too high, and absorption near the edge was often only half the measured."}, "notes": ["The onsets share the error of HSE06's gap. We have no test on such crystals, and in our tests on other compounds of early transition metals HSE06 was usually wider than the measured gap, mostly an edge of absorption, by 0.4 to 1.0 eV.", "Coordinates of k are in the reciprocal axes of the conventional cell.", "The remaining notes are on the crystal's structure and ground state.", "The gap of a halide in r²SCAN is typically 25 to 35% too narrow, by our tests."], "structure": {"cell": {"a": 5.564, "c": 15.487}, "sites": [["In", "3a", 0, 0, 0], ["Nb", "3b", 0, 0, 0.5], ["F", "18h", 0.1604, 0.8396, 0.4282]], "relaxed_in": "r²SCAN", "starting_structure": "a calculated one from the Alexandria database"}, "values": {"refractive_index_at_long_wavelengths": 1.68, "electronic_permittivity": 2.83, "refractive_index_at_589_nm": 1.72, "refractive_index_at_589_nm_by_polarisation": {"across c": 1.71, "along c": 1.74}, "birefringence_at_long_wavelengths": 0.022, "birefringence_at_589_nm": 0.027, "abbe_number": 27, "onset_of_direct_absorption_at_1_per_μm_eV": 4.81, "onset_above_band_gap_eV": 0.09, "onset_of_direct_absorption_at_10_per_μm_eV": 4.88, "direct_absorption_at_589_nm_per_μm": 0, "efficiency_of_an_ideal_solar_cell_0.5_μm_thick_by_direct_absorption_percent": 0.0}, "ground_state": {"method": "r²SCAN", "program": "dft", "energy_above_hull_meV_per_atom": 46, "magnetic_order": "none"}, "notes_on_the_results": {"notes": ["Every transition is moved up by 0.75 eV, which makes the least direct gap 4.81 eV, as in HSE06. The band gap in HSE06 is 4.71 eV, and without phonons nothing is absorbed between the two.", "The transition across r²SCAN's least direct gap, at the zone-boundary point k = (0.5, 0, 0.5), is weak: its Kane energy 2|p|²/m is 0.28 eV, as a mean over polarisations (0.21 across c and 0.43 along c). The first transition at that point whose mean Kane energy is 1 eV or more lies 1.50 eV higher. But absorption is strong just above that gap, so the transition across the least direct gap doesn't describe the edge.", "Up to 12 eV, the mean ε₂, smoothed by 0.1 eV, has peaks of 2.2 at 5.0 eV, 4.3 at 6.7 eV, 6.9 at 7.6 eV and 1.4 at 9.5 eV.", "The remaining notes are on the crystal's structure and ground state.", "The crystal lies 46 meV per atom above another structure of this formula, one from our own calculations in space group P2/c."]}, "run_times": {"this_property": ["HSE06 single point with band energies (8 atoms, 50 k-points, bands at 2 k-points): 9 s on 16 vCPUs (AMD EPYC).", "r²SCAN single point with independent-particle optics (8 atoms, 5×5×5 k-mesh, 68 bands, k·p interpolation between the k-points): 19 s on 4 vCPUs (AMD EPYC).", "r²SCAN single point with independent-particle optics (8 atoms, 5×5×5 k-mesh, 1 k-point for the optics, 21 empty bands): 7 s on 4 vCPUs (AMD EPYC).", "Together these used 4.1 vCPU-minutes."]}}